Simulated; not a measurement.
{"formula": "Sr2MgReO6", "space_group": "C2/m", "property": "relaxed structure and formation energy", "method": {"name": "r²SCAN", "program": "dft", "known_error": "On oxides and halides in our tests, it missed measured formation enthalpies by 0.07 eV per atom and volumes by 1% on average. Its competing phases and elements may have used any of our builds. Put on one zero, their energies agreed within 0.13 meV per atom in nine of ten, but about one magnetic run in fifty ended in another state."}, "notes": ["A learned potential took the relaxation's first steps, and DFT finished it. No distortion of lower symmetry was looked for, except any that an order of spins or orbitals brings, so the crystal may be unstable against one.", "The values with spin–orbit coupling rest on a further run, with no atom moved and the spins started along c. All the others leave it out.", "The hull is built from a list of measured and predicted phases of these elements, in the same method. Most of those were relaxed by a learned potential and then loosely by DFT, which in a few left the potential's cell as it was.", "In our tests the cohesive energies of 22 transition metals missed by 0.4 eV per atom on average, and a compound carries its elements' errors in proportion.", "The states at the Fermi level are averaged over about 0.1 eV.", "A label such as O1 counts that element's sites, in the structure's order.", "The formation energy is relative to fcc Sr (ferromagnetic in r²SCAN, unlike the real metal; the moments lower that metal by about 8 meV per Sr atom), hcp Mg, hcp Re and O₂ molecules.", "Without a U, r²SCAN can turn an insulating oxide or halide with moments into a metal.", "The magnetic orders were compared without spin–orbit coupling, which is strong on Re, and can change which is lowest.", "r²SCAN can give a metal moments that are too large, or that the real one lacks, and can choose the wrong order."], "values": {"formation_energy_eV_per_atom": -2.72, "energy_above_hull_meV_per_atom": 0, "cohesive_energy_eV_per_atom": 5.71, "band_gap_eV": 0.0, "states_at_fermi_level_per_eV_per_atom": 0.35, "unenhanced_sommerfeld_coefficient_mJ_per_K2_per_mol_of_atoms": 0.81, "density_g_per_cm3": 6.53, "volume_Å3_per_atom": 12.25, "magnetic_order": "ferromagnetic", "kind_of_order_is_decided_in_this_method": true, "net_moment_μB_per_formula_unit": 1.0, "formation_energy_with_spin_orbit_eV_per_atom": -2.717, "band_gap_with_spin_orbit_eV": 0.0, "states_at_fermi_level_with_spin_orbit_per_eV_per_atom": 0.3, "dimensions_of_bonding": 3, "is_polar": false, "nearest_neighbours_Å": {"Re–O": 1.91, "Mg–O": 2.05, "Sr–O": 2.58}, "neighbours": {"Sr": "12 O at 2.58 to 3.02 Å [SrO₁₂ cuboctahedron]", "Mg": "6 O at 2.05 Å [MgO₆ octahedron]", "Re": "6 O at 1.91 Å [ReO₆ octahedron]", "O1": "1 Re at 1.91 Å, 1 Mg at 2.05 Å and 4 Sr (1 at 2.58, 2 at 2.79 and 1 at 3.02 Å)", "O2": "1 Re at 1.91 Å, 1 Mg at 2.05 Å and 4 Sr (2 at 2.67, 1 at 2.90 and 1 at 2.91 Å)"}, "shortest_distances_of_other_pairs_Å": {"Sr–Re": 3.4, "Sr–Mg": 3.4, "Sr–Sr": 3.93, "Mg–Re": 3.93}, "lowest_mixture_of_other_formulas": [{"formula": "Sr5Re2O12", "space_group": "R-3c", "share_of_atoms": 0.633, "formation_energy_eV_per_atom": -2.682, "structure_is_from": "the Materials Project"}, {"formula": "MgO", "space_group": "Fm-3m", "share_of_atoms": 0.2, "formation_energy_eV_per_atom": -2.973, "structure_is_from": "the Materials Project"}, {"formula": "SrReO3", "space_group": "C2/m", "share_of_atoms": 0.167, "formation_energy_eV_per_atom": -2.375, "structure_is_by_analogy": true}], "energy_above_that_mixture_meV_per_atom": -31}, "measured": ["Measured at an unlisted temperature, in space group I4/mmm: a = 5.571 Å and c = 7.924 Å (Bramnik et al., Solid State Sciences 5, 235, 2003; COD 1532707). The relaxed volume is 0.4% smaller. The relaxed crystal is less symmetric than the measured one: its cell's shape differs by strains of up to 0.5%, and its atoms are displaced by up to 0.23 Å.", "Measured on Sr2MgReO6 (I4/mmm): volume 12.30 Å³/atom (diffraction)."], "structure": {"cell": {"a": 9.651, "b": 5.559, "c": 5.601, "beta": 125.41}, "sites": [["Sr", "4i", 0.2499, 0, 0.749], ["Mg", "2a", 0, 0, 0], ["Re", "2d", 0, 0.5, 0.5], ["O", "4i", 0.2586, 0, 0.2182], ["O", "8j", 0.0206, 0.2582, 0.2795]], "relaxed_in": "r²SCAN", "before_relaxation": {"source": "a measured one from the Crystallography Open Database", "space_group": "I4/mmm", "cell": {"a": 5.571, "c": 7.924}, "sites": [["Sr", "4d", 0, 0.5, 0.25], ["Mg", "2a", 0, 0, 0], ["Re", "2b", 0, 0, 0.5], ["O", "4e", 0, 0, 0.2529], ["O", "8h", 0.2534, 0.2534, 0]]}}, "notes_on_the_results": {"notes": ["The crystal's relaxation began in space group I4/mmm with 10 atoms in the primitive cell, and didn't keep that symmetry.", "Through its 12 O, Sr shares faces with 6 Sr, 4 Mg and 4 Re, and corners with 12 Sr. Through its 6 O, Mg shares faces with 8 Sr, and corners with 6 Re. Through its 6 O, Re shares faces with 8 Sr, and corners with 6 Mg.", "Another structure of this formula, one from the Materials Project in space group I4/m, is level with the crystal, and has nearly the same volume.", "Its Fermi level lies about 0.5 eV above a gap of about 1.9 eV, with 1 electron between them for every 10 atoms."]}, "run_times": {"relaxation_and_ground_state": ["r²SCAN single point, 9 runs: from 5 s (10 atoms, 144 k-points, light settings) to 20 s (20 atoms, 72 k-points, spin-polarised, light settings) on 4 vCPUs (AMD EPYC), summing to 95 s.", "r²SCAN single point, 7 runs (spin-polarised): from 9 s (20 atoms, 108 k-points, light settings) to 68 s (40 atoms, 64 k-points, light settings) on 16 vCPUs (AMD EPYC), summing to 4.3 min.", "r²SCAN relaxation, 7 runs: from 9 s (10 atoms, 7×7×7 k-mesh, 6 steps) to 2.2 min (40 atoms, 80 k-points, spin-polarised, 12 steps) on 16 vCPUs (AMD EPYC), summing to 5.3 min.", "r²SCAN single point with band energies, 2 runs (10 atoms, 700 k-points, spin-polarised): 21 s (bands at 16 k-points) and 32 s (bands at 476 k-points) on 16 vCPUs (AMD EPYC).", "r²SCAN single point with density of states (10 atoms, 162 k-points, 1,296-point k-mesh for the density of states, spin-polarised): 22 s on 16 vCPUs (AMD EPYC).", "r²SCAN+SOC single point with density of states (10 atoms, 162 k-points, 1,296-point k-mesh for the density of states): 96 s on 16 vCPUs (AMD EPYC).", "Together these used 3.4 vCPU-hours."]}}